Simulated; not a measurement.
{"formula": "NaCeIn2Cl6", "space_group": "C2/m", "property": "relaxed structure and formation energy", "method": {"name": "r²SCAN+U (U = 1 eV on Ce)", "program": "dft", "known_error": "On oxides and halides of Ce and uranium in our tests, it missed measured formation enthalpies by 0.04 eV per atom on average."}, "notes": ["A learned potential took the relaxation's first steps, and DFT finished it. No distortion of lower symmetry was looked for, except any that an order of spins or orbitals brings, so the crystal may be unstable against one.", "The hull is built from a list of measured and predicted phases of these elements, in the same method. Most of those were relaxed by a learned potential and then loosely by DFT, which in a few left the potential's cell as it was.", "The energies of the metals with a U, and of O₂, F₂ and Cl₂, each have a shift that is fitted to measured formation enthalpies.", "A label such as Cl1 counts that element's sites, in the structure's order.", "The formation energy is relative to bcc Na, Ce's fitted energy, tetragonal In and Cl₂'s fitted energy.", "Our list of phases has no other structure of this formula, so none was compared.", "The electrons with a U may settle in several states, and this is the lowest that a search found in this cell. The moment on Ce is the spin alone, without the orbital moment, which opposes the spin and is usually larger.", "In our tests on UO₂, CeO₂ and CeF₃, the gap in r²SCAN+U was about 1 to 3 eV too narrow (against the measured gaps in Chen and Kaltsoyannis, J. Phys. Chem. C 126, 11426, 2022; Lukens et al., Chemical Science, 2023; and Itoh et al., Journal of Luminescence, 2009).", "r²SCAN+U can choose the wrong magnetic order, or give one to a crystal that really has none."], "caution": "Some of these results are doubtful; see the notes after them.", "values": {"formation_energy_eV_per_atom": -1.857, "energy_above_hull_meV_per_atom": 37, "band_gap_eV": 2.13, "gap_is_direct": true, "least_direct_gap_eV": 2.13, "density_g_per_cm3": 3.29, "volume_Å3_per_atom": 30.52, "magnetic_order": "ferromagnetic", "kind_of_order_is_decided_in_this_method": false, "net_moment_μB_per_formula_unit": 1.0, "dimensions_of_bonding": 3, "is_polar": false, "nearest_neighbours_Å": {"Ce–Cl": 2.74, "Na–Cl": 2.77, "In–Cl": 3.17}, "neighbours": {"Na": "6 Cl (2 at 2.77 and 4 at 2.78 Å) [NaCl₆ octahedron, angles 84 to 96°]", "Ce": "6 Cl (2 at 2.74 and 4 at 2.77 Å) [CeCl₆ octahedron, angles 85 to 95°]", "In": "5 Cl (2 at 3.17, 2 at 3.20 and 1 at 3.33 Å) [2 more Cl at 3.89 Å]", "Cl1": "1 Ce at 2.74 Å, 1 Na at 2.77 Å and 1 In at 3.33 Å", "Cl2": "1 Ce at 2.77 Å, 1 Na at 2.78 Å and 2 In at 3.17 and 3.20 Å"}, "lowest_mixture_of_other_formulas": [{"formula": "CeIn2Cl5", "space_group": "Pnma", "share_of_atoms": 0.8, "formation_energy_eV_per_atom": -1.845, "structure_is_by_analogy": true}, {"formula": "NaCl", "space_group": "Fm-3m", "share_of_atoms": 0.2, "formation_energy_eV_per_atom": -2.086, "structure_is_from": "the Materials Project"}], "energy_above_that_mixture_meV_per_atom": 37}, "structure": {"cell": {"a": 13.017, "b": 7.476, "c": 7.759, "beta": 126.06}, "sites": [["Na", "2a", 0, 0, 0], ["Ce", "2d", 0, 0.5, 0.5], ["In", "4i", 0.2563, 0, 0.7897], ["Cl", "4i", 0.2509, 0, 0.355], ["Cl", "8j", 0.0646, 0.2488, 0.8117]], "relaxed_in": "r²SCAN+U (U = 1 eV on Ce)", "before_relaxation": {"source": "a calculated one from the Alexandria database", "space_group": "C2/m", "cell": {"a": 13.172, "b": 7.634, "c": 7.738, "beta": 125.7}, "sites": [["Na", "2a", 0, 0, 0], ["Ce", "2d", 0, 0.5, 0.5], ["In", "4i", 0.2542, 0, 0.7873], ["Cl", "4i", 0.2554, 0, 0.3644], ["Cl", "8j", 0.0643, 0.251, 0.8096]]}}, "notes_on_the_results": {"notes": ["Through its 6 Cl, Na shares edges with 2 In, and corners with 6 Ce and 6 In. Through its 6 Cl, Ce shares edges with 2 In, and corners with 6 Na and 6 In. Through its 5 Cl, In shares edges with 1 Na, 1 Ce and 2 In, and corners with 3 Na and 3 Ce.", "The magnetic order is undecided, since the lowest states are too close to rank with confidence. The spins lie 7.5 Å or more apart and hardly couple, so they would be paramagnetic at all but the lowest temperatures.", "Occupations of the f shells' natural orbitals, out of 1 for each spin, with U = 1 eV on Ce: Ce, majority 1.00, 0.04, 0.03 × 2, 0.01 × 3 and minority 0.03, 0.02 × 2, 0.01 × 3, 0.00.", "The band gap is direct, at the zone-boundary point k = (0, 0, 0.5). Both edges of the gap belong to the majority spin. The valence bands are as high at Γ, to within 0.01 eV. Here k is in the reciprocal axes of the conventional cell."]}, "run_times": {"relaxation_and_ground_state": ["The learned potential PET-MAD, first guess at the structure, which DFT may not use (10 atoms): 11 s on 4 vCPUs (AMD EPYC).", "r²SCAN+U single point, 13 runs: from 16 s (10 atoms, 3×3×3 k-mesh, light settings) to 2.0 min (10 atoms, 3×3×3 k-mesh, spin-polarised) on 4 vCPUs (Intel Xeon), summing to 9.2 min.", "r²SCAN+U single point (20 atoms, 24 k-points, spin-polarised, light settings): 24 s on 16 vCPUs (Intel Xeon).", "r²SCAN+U search for the lowest filling of the orbitals, 2 runs (10 atoms, 2×2×2 k-mesh, spin-polarised, light settings): 21 to 96 s each on 4 vCPUs (Intel Xeon).", "r²SCAN+U relaxation, 4 runs (spin-polarised): from 70 s (10 atoms, 5×5×5 k-mesh, 2 steps) to 89 s (20 atoms, 64 k-points, 2 steps) on 16 vCPUs (Intel Xeon), summing to 5.3 min.", "r²SCAN+U single point with band energies, 2 runs (10 atoms, 128 k-points, spin-polarised): 51 s (bands at 49 k-points) and 55 s (bands at 77 k-points) on 16 vCPUs.", "Together these used 2.8 vCPU-hours."]}}